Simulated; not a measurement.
{"formula": "Sr3PbF8", "space_group": "I4/mmm", "property": "effective masses", "method": {"name": "r²SCAN without spin–orbit coupling or phonons, as the bare bands' conductivity masses, averaged over each edge's carriers at 300 K", "program": "The DFT code and BoltzTraP2 26.3.1"}, "notes": ["A carrier's mass is the harmonic mean over directions.", "The distance to the next band is the least at one k-point, among the states within 0.1 eV of the edge.", "Spin–orbit coupling on its heavy atoms can change the masses markedly.", "Values are capped at 50 mₑ. A heavier mass is only rough, and the interpolation's noise can make it far too light.", "Coordinates of k are in the reciprocal axes of the conventional cell.", "The remaining notes are on the crystal's structure and ground state.", "Without spin–orbit coupling, the gap in r²SCAN of a halide of Tl or Pb is typically about 10% too narrow.", "With spin–orbit coupling a gap in r²SCAN is usually too narrow, so it needn't be nearer the real one than the gap without."], "caution": "Some of these results are doubtful; see the notes after them.", "values": {"electron_mass_mₑ": 1.1, "electron_masses_by_direction_mₑ": {"in the ab plane": 1.2, "along c": 0.97}, "electron_density_of_states_mass_mₑ": 1.2, "effective_density_of_conduction_states_at_300_K_per_cm3": 3.4e+19, "conduction_bottom_at": "zone-boundary point k = (0, 0, 1)", "distance_to_the_next_conduction_band_eV": 0.63, "hole_mass_mₑ": 3.3, "hole_masses_by_direction_mₑ": {"in the ab plane": 2.2, "along c": "over 50"}, "hole_density_of_states_mass_mₑ": 6.0, "effective_density_of_valence_states_at_300_K_per_cm3": 3.7e+20, "valence_top_at": "zone-boundary point k = (0.5, 0.5, 0.5)", "distance_to_the_next_valence_band_eV": 1.59}, "structure": {"cell": {"a": 5.824, "c": 11.646}, "sites": [["Sr", "2a", 0, 0, 0], ["Sr", "4d", 0, 0.5, 0.25], ["Pb", "2b", 0, 0, 0.5], ["F", "16m", 0.247, 0.247, 0.1264]], "relaxed_in": "r²SCAN", "starting_structure": "a calculated one, made by putting other elements into a structure from the Materials Project or the Crystallography Open Database and relaxing it with the learned potential PET-OMat"}, "ground_state": {"method": "r²SCAN", "program": "dft", "energy_above_hull_meV_per_atom": 0, "magnetic_order": "none"}, "notes_on_the_results": {"notes": ["Holes, whose edge lies at the zone-boundary point k = (0.5, 0.5, 0.5): 2.22 mₑ in the ab plane and 470 along c, with a harmonic mean of 3.32. Their density-of-states mass, with all bands and valleys, is 6.05 mₑ. At the edge's own wavevector, the next band lies 1.85 eV lower. Among the states within 0.1 eV of the edge, that vertical distance falls to about 1.59 eV."], "on_the_method": {"known_error": "We have no test on bands as narrow as its holes', whose masses depend strongly on the functional, and whose real carriers often hop as small polarons."}}, "run_times": {"this_property": ["r²SCAN single point with band energies (12 atoms, 75 k-points, bands at 30 k-points): 10 s on 4 vCPUs (Intel Xeon).", "r²SCAN single point with band energies, 4 runs (12 atoms, 75 k-points): from 9 s (bands at 320 k-points) to 12 s (bands at 208 k-points) on 16 vCPUs (AMD EPYC), summing to 40 s.", "BoltzTraP2, band interpolation and Boltzmann transport (12 atoms, 2 bands, 387 irreducible k-points): 4 s on 4 vCPUs (Intel Xeon).", "Together these used 12 vCPU-minutes."]}}